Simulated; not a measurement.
{"formula": "NiSbTe", "space_group": "Pmn2_1", "property": "band gap", "method": {"name": "HSE06, without phonons or spin–orbit coupling", "program": "dft", "known_error": "In our tests HSE06 closed several narrow gaps, of up to 0.3 eV, and an optical one of 0.75 eV. A zero can also be false where the real crystal has a lower symmetry."}, "notes": ["The calculation keeps the crystal's symmetry, so it could miss a gap that needs orbitals or charges to order, or atoms to pair."], "structure": {"cell": {"a": 3.943, "b": 5.297, "c": 6.327}, "sites": [["Ni", "2a", 0, 0.2482, 0], ["Sb", "2a", 0, 0.0239, 0.3614], ["Te", "2a", 0, 0.4684, 0.6355]], "relaxed_in": "r²SCAN", "starting_structure": "a calculated one from the Alexandria database"}, "values": {"band_gap_eV": 0.0, "band_gap_with_spin_orbit_eV": null}, "ground_state": {"method": "r²SCAN", "program": "dft", "energy_above_hull_meV_per_atom": 23, "band_gap_eV": 0.0, "band_gap_with_spin_orbit_eV": 0.0, "magnetic_order": "none"}, "notes_on_the_results": {"notes": ["HSE06 with spin–orbit coupling wasn't run, since so plain a metal would have no gap with it either."]}, "run_times": {"this_property": ["HSE06 single point with band energies (6 atoms, 175 k-points, bands at 13 k-points): 42 s on 16 vCPUs (AMD EPYC).", "HSE06 single point (6 atoms, 175 k-points): 20 s on 16 vCPUs (AMD EPYC).", "Together these used 17 vCPU-minutes."]}}